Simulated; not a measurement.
{"formula": "Pu(IO3)4", "space_group": "P4_2/n", "property": "magnetic ordering temperature, exchange couplings and magnons", "method": {"name": "r²SCAN+rVV10 fit to collinear orders' energies, with a classical Monte Carlo", "program": "The DFT code and UppASD 6.0.2", "known_error": "Our tests had too few crystals with such spins to give its error."}, "notes": ["These values belong to the calculated collinear order, which may well not be the real one, and another order would have others.", "The couplings are from the energies of collinear orders, with the relaxed crystal held. 10 runs were made, in cells of up to 68 atoms. The k-meshes have 12 to 27 points.", "The Curie–Weiss temperature is much rougher than an ordering temperature, and can have the wrong sign where couplings compete.", "With the same couplings, quantum spins S would have mean-field and Curie–Weiss temperatures (S + 1)/S times as large as these classical ones.", "The remaining notes are on the crystal's structure and ground state.", "A partly filled 5f shell has several states in r²SCAN, and a calculation can end in one that is up to 0.1 eV per atom above the lowest, with another gap and another ranking of the magnetic orders.", "r²SCAN puts the filled 5f levels of plutonium too high and the empty ones too low, so the real gap may be much wider than r²SCAN's, as it was by 1.5 to 2 eV in our tests of three dioxides.", "r²SCAN+rVV10 can choose the wrong magnetic order, or give one to a crystal that really has none."], "caution": "Some of these results are doubtful; see the notes after them.", "values": {"curie_temperature_K": null}, "structure": {"origin_choice": 2, "cell": {"a": 9.728, "c": 5.311}, "sites": [["Pu", "2a", 0.25, 0.25, 0.25], ["I", "8g", 0.0285, 0.7494, 0.2206], ["O", "8g", 0.0581, 0.3353, 0.0415], ["O", "8g", 0.0918, 0.3266, 0.5503], ["O", "8g", 0.1256, 0.8355, 0.7536]], "relaxed_in": "r²SCAN+rVV10", "starting_structure": "a measured one from the Crystallography Open Database"}, "ground_state": {"method": "r²SCAN+rVV10", "program": "dft", "energy_above_hull_meV_per_atom": 0, "magnetic_order": "ferromagnetic", "kind_of_order_is_decided_in_this_method": false}, "notes_on_the_results": {"notes": ["The fit is too poor for any of the figures below to be given as a value. Such a misfit comes from couplings of more than two spins, from orbitals that are filled differently in different orders, or from longer couplings than could be fitted.", "They are fitted to E = −Σ J e·e over pairs of unit vectors, so a positive J favours parallel spins. There are 3 couplings, out to 7.4 Å, which take in those of longer bonds. Of the couplings, 2 are too small to tell from none, and taken as none. The fit misses the energies by 15 meV per spin, where those energies span 44 meV per spin. The spins are Pu 4.0 μB, by the orders' net moments. Spin–orbit coupling is left out, and the functional describes the f moments of Pu badly, so what follows may be far from the truth.", "The chief couplings in meV, each with the first atom's number of such neighbours: Pu–Pu −7.68 (2 at 5.31 Å).", "All of one atom's couplings add up to: Pu −15.4 meV.", "Cooled in UppASD, the model ends in a spiral or canted state, 15 meV per spin below this order. In that state the Pu–Pu pairs at 5.31 Å that are parallel in this order have a mean cosine of −1.00. The gain is under twice what the fit misses its own energies by, so it doesn't show which state is really lower.", "In a classical Monte Carlo (UppASD) it is disordered even at a twenty-fifth of the 59 K of mean field, so no ordering temperature or magnons are given. Its couplings of over a twentieth of the strongest join the spins only into chains. The Curie–Weiss temperature is −59 K for these classical spins.", "The remaining notes are on the crystal's structure and ground state.", "The ground state's moments on plutonium are the spins alone, without the orbital moments that spin–orbit coupling brings. The real moments on plutonium, and their order, may be quite different, or they may vanish.", "The magnetic order is undecided, since the lowest states are too close to rank with confidence."]}, "run_times": {"this_property": ["r²SCAN+rVV10 single point, 10 runs (spin-polarised): from 50 s (34 atoms, 24 k-points) to 12 min (68 atoms, 3×3×3 k-mesh) on 16 vCPUs (AMD EPYC), summing to 41 min.", "UppASD, classical Heisenberg Monte Carlo temperature scan with the model's ground state (2 spins and 2 couplings per cell, supercells of some thousands of spins): 17 s on 16 vCPUs (AMD EPYC).", "Together these used 11 vCPU-hours."]}}